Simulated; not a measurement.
{"defect": "a dangling bond on Si, backed by two Si and one O", "passivant": "B in place of the Si", "place": "0.5 Å into the Si from interface 1, the upper (001) face of Si under HfO₂", "stack": "HfO₂ on Si(001)", "series": ["one dangling bond's passivants (at H113, a dangling bond on Si, backed by two Si and one O) in a stack of HfO₂ on Si(001), by the passivant", "B in place of the Si on the dangling bonds in a stack of HfO₂ on Si(001)"], "model": "The clean cell has 237 atoms and is 10.9 × 10.9 Å in the plane. It repeats 17 Å of Si and 14 Å of amorphous HfO₂, with no vacuum. The cell is a periodic stack of 17 Å of Si(001), at its own r²SCAN lattice in the plane, and 14 Å of amorphous HfO₂, of about 10.0 g/cm³. The channel's two faces have 24 Si–O and 4 Si–H bonds, and 2 Si–Si between their own atoms. The film has just enough oxygen to close every shell. The learned potentials NEP89 and PET-MAD melted the film and cooled it over about 160 ps, with restraints that kept the faces' chosen bonds, the layers and a small dipole, and kept it from crystallising. It was chosen from several such quenches for a clean gap and a weak field in the channel, in r²SCAN. r²SCAN made and undid 24 defects in it, to let it settle, and relaxed its atoms and its period. A real interface has many local structures, and this is only one model.", "method": "Plane-wave PAW DFT in our DFT code, with waves that fade out about a cutoff of 510 eV and end at 561, the one k-point (¼, ¼, ¼) and 0.01 eV of Gaussian smearing. The meta-GGA r²SCAN and the screened hybrid HSE06 each relaxed all the atoms, at a fixed lattice. The learned potential PET-MAD, which knows no charge, relaxed 10 starts of the bare defect and 14 with the passivant, and proposed their forms. Rough neutral single points, and then the relaxed states' orbitals, suggested which charges could be stable with the Fermi level between about -1.6 and 2.7 eV on HSE06's scale below. No charge past ±4 was tried, nor past ±2 in a cell that differs from the clean one only by an O atom or an added H. r²SCAN relaxed the likeliest forms, and any that were built by rule, with the charge +1, 0 or −1 when bare and +2, +1, 0, −1, −2, −3 or −4 with the passivant. HSE06 relaxed the lowest of them, and further starts. Each charge's lowest state was then solved again with a free spin and a search for lower electronic states. A charge counts only if it stays at the defect, and its periodic images are removed by this study's own solution of Komsa and Pasquarello's model for layered dielectrics. The single points are only of the charges that HSE06 holds. So small a cell can't show a shallow level. A layer's band edges are calculated apart, in the same functional on a k-mesh, and lined up by the potential at its inner atoms. They are the bulk material's, and lack a thin layer's confinement, though a monolayer's are those of the lone sheet. A crystal's have r²SCAN's shift from spin–orbit coupling, which nothing else has, and a glass's lie in the tails of its bands. No energy has vibrations or temperature.", "known_errors": "Against 10 measured activation energies of H₂'s reaction with dangling bonds and of the H's loss, with zero-point terms, HSE06 was 0.35 eV off on average (16% of their size). That missed our marks, but beat predicting no change between like cases. The others' mean misses were: HISS 0.36 eV (17%), r²SCAN 0.39 eV (18%). At the Si and Ge of a channel, its barriers counted from H₂ in the gas were on average 0.33 eV too low (21%), and its energies to free an H atom 0.48 eV too high (18%). Some of the measured barriers count from H₂ dissolved in the oxide, which could move that first error by 0.1 eV (6%) either way. Those are all in Si, SiGe, SiC or SiO₂, and no other material's, passivant's or step's energy was checked. r²SCAN's anharmonic X–H stretches were on average 2.6% from 12 measured ones, some of them on free surfaces. That failed our check, as it did no better between like cases than predicting no change. Against 10 measured levels of dangling bonds at Si and SiC under SiO₂, HSE06 was 0.58 eV off on average (28% of the gap). That failed our check, as it did no better between like cases than predicting no change. On Si its +1/0 levels were on average 0.31 eV too low (28%), and its 0/−1 levels 0.13 eV too high (12%). On SiC those of a C adatom over a second-layer C, which may not be the measured centre, were 2.01 eV too high (62%). Against 46 measured levels of main-group defects in bulk crystals, placed in the middle of such stacks' channels, HSE06 gave a value for 43, and was 0.13 eV off on average (7% of the gap). That missed our marks, but beat predicting no change between like cases. Against 24 measured levels of transition metals placed likewise, HSE06 was 0.18 eV off on average (13% of the gap). That passed our check. Against 9 measured levels in insulators, which are less surely assigned, HSE06 gave a value for 7, and was 0.54 eV off on average (8% of the insulator's calculated gap), mostly too low. That missed our marks, but beat predicting no change between like cases. Against 36 measured valence offsets at insulators, HSE06 was 0.73 eV off on average (36% of their size), mostly too low. That missed our marks, but beat predicting no change between like cases. HSE06's isotropic hyperfine couplings were a median of 22% from 9 measured ones. That missed our marks, but beat predicting no change between like cases. This stack's HSE06 barrier for holes from Si into amorphous HfO₂, as a mean over its interfaces, is 0.20 eV (8%) under the median of 6 laboratories' measurements, which span 0.6 eV. This stack's HSE06 barrier for electrons from the valence edge of Si into amorphous HfO₂, as a mean over its interfaces, is 0.07 eV (2%) under one laboratory's measurement. A 4×4 k-mesh moved r²SCAN's formation energies of seven defects by up to 0.03 eV (about 1%) in a stack on Si that is 12 Å wide, and a Si vacancy's by 0.18 eV (about 5%) in one of 11 Å. The search for forms had one round unless the method says two, and it can miss a lower one, above all in a glass. After one round, a harder search put some charge over 0.1 eV lower in r²SCAN in 18 of 70 random defects, by 0.55 eV on average (19% of those formation energies) and up to 1.3. After two, a third round did so in 8 of 50 others, by 0.47 eV on average (23% of those formation energies) and up to 1.0. A state with fewer than two unpaired electrons had our DFT code's light search for lower electronic states, and its standard one lowered none of 180 such states. In 139 defects, VASP's r²SCAN levels on the same structures differed by 0.02 eV on average (0.8% of the first layer's HSE06 gap). In 73 cases drawn at random, a wider search from another seed found a passivated form over 0.1 eV lower in r²SCAN for 21, by up to 3.44 eV (74% of its binding energy). In 69 cases, VASP's r²SCAN binding energy on the same structures differed by 0.03 eV on average (0.5%).", "notes": ["With the passivant: Other charges were tried only in r²SCAN, which gave none that HSE06 took up. This cell can't show a shallow level."], "conventions": "Edges, levels and orbitals count from each functional's own valence edge of Si, where that layer comes nearest to the bare defect. A built-in field makes that edge vary with depth, which moves any energy that changes the charge. A binding energy is what it takes to remove the passivant, and a reaction energy is negative where passivation gives energy off. A solid element has its r²SCAN structure, a dense k-mesh, and no spin unless it's Cr, Mn, Fe, Co or Ni. An energy at an edge or at mid-gap has the Fermi level there in Si, and each defect in its lowest held charge. Atoms keep their numbers in the clean stack, added ones follow those, and z runs across the layers. Each near atom is at its periodic image nearest the defect, so a bond may cross the cell's edge. An IAO charge is an atom's charge in our DFT code's intrinsic atomic orbitals.", "band_edges_eV": {"HSE06": {"Si": {"valence": 0.0, "conduction": 1.13}, "amorphous HfO₂": {"valence": -2.18, "conduction": 3.38}}, "HISS": {"Si": {"valence": 0.0, "conduction": 1.41}, "amorphous HfO₂": {"valence": -2.5, "conduction": 3.86}}, "TASK": {"Si": {"valence": 0.0, "conduction": 1.0}, "amorphous HfO₂": {"valence": -1.91, "conduction": 3.41}}, "r²SCAN": {"Si": {"valence": 0.0, "conduction": 0.76}, "amorphous HfO₂": {"valence": -1.67, "conduction": 2.78}}, "G₀W₀ from HSE06, in the bulk crystal, on HSE06's scale, with no like correction to the defect's levels": {"known_error": "G₀W₀'s edges aren't shown to be better than the hybrids'. It has no vertex terms or vibrations, its gap of Si is 1.41 eV, or 26% over the 1.12 measured at room temperature, and a start from r²SCAN made seven crystals' gaps 6 to 15% narrower.", "Si": {"valence": -0.55, "conduction": 0.86}}}, "reaction_energy_at_mid-gap_eV": {"exchanging atoms with α-rhombohedral B and Si": {"HSE06": -0.06, "HISS": 0.02, "r²SCAN": 0.03}}, "effect on the gap of Si": {"bare, it has a deep level in the gap; with the passivant, it is neutral across the gap": ["HSE06", "HISS"], "bare, it is neutral across the gap; with the passivant, it is neutral across the gap": ["r²SCAN"]}, "lowest_held_charges_as_the_Fermi_level_rises_through_that_gap": {"bare": {"HSE06": ["+1", "0", "−1"], "HISS": ["+1", "0", "−1"], "TASK": ["0", "−1"], "r²SCAN": ["0"]}, "passivated": {"HSE06": ["0"], "HISS": ["0"], "r²SCAN": ["0"]}}, "charge_transition_levels_eV": {"bare": {"+1/0": {"HSE06": 0.29, "HISS": 0.42, "TASK": -0.03, "r²SCAN": 0.0}, "0/−1": {"HSE06": 1.03, "HISS": 1.36, "TASK": 0.91, "r²SCAN": 0.78}}, "passivated": "No deep level was found."}, "agreement_of_the_functionals": {"all_give_the_reaction_with_the_elements_one_sign": false, "all_give_one_effect_on_the_gap": false}, "bare_at_mid-gap_in_HSE06": [{"charge": "0", "net_spin_moment_mu_B": 1, "atoms": [{"atom": "Si102", "bonds_angstrom": {"O107": 1.667, "Si94": 2.357, "Si93": 2.361}, "bond_angles_degrees": [107.6, 109.0, 112.9], "iao_charge": 0.51, "iao_charge_in_the_clean_stack": 0.67}], "largest_move_of_a_host_atom_angstrom": {"within 5 Å": 0.02, "beyond": 0.01}, "hirshfeld_spins": {"Si102": 0.56}, "hyperfine_couplings_MHz": [{"atom": "Si102", "isotope": "Si-29", "isotropic": -468.7, "principal_values": [-597.8, -406.0, -402.2]}, {"atom": "Si93", "isotope": "Si-29", "isotropic": -34.2, "principal_values": [-49.1, -27.6, -26.0]}, {"atom": "O107", "isotope": "O-17", "isotropic": -32.9, "principal_values": [-46.6, -26.4, -25.7]}, {"atom": "Si94", "isotope": "Si-29", "isotropic": -24.9, "principal_values": [-36.7, -20.0, -18.1]}], "localised_orbitals": [{"eV": -0.14, "spin": "up", "filling": 1.0, "share_on_the_near_atoms": 0.47, "largest_shares": {"Si102": 0.21, "Si93": 0.06, "Si85": 0.04, "Si74": 0.04}}, {"eV": 1.49, "spin": "down", "filling": 0.0, "share_on_the_near_atoms": 0.46, "largest_shares": {"Si102": 0.21, "Si94": 0.04, "Si93": 0.04, "Si85": 0.03}}], "included_correction_for_periodic_images_eV": 0.0}], "passivated_in_HSE06": [{"charge": "0", "net_spin_moment_mu_B": 0, "atoms": [{"atom": "B238", "bonds_angstrom": {"O107": 1.36, "Si94": 2.078, "Si93": 2.079}, "bond_angles_degrees": [117.9, 118.3, 121.3], "iao_charge": 0.04}], "new_bonds_angstrom": {"Si93–B238": 2.08, "Si94–B238": 2.08, "O107–B238": 1.36}, "largest_move_of_a_host_atom_angstrom": {"within 5 Å": 0.3, "beyond": 0.04}, "included_correction_for_periodic_images_eV": 0.0, "near_atoms_angstrom": {"B238": [0.0, 0.0, 0.0], "O107": [-0.75, -0.87, 0.73], "Si94": [1.69, -0.72, -0.96], "Si93": [-0.78, 1.82, -0.64], "Si101": [-1.88, -2.08, 0.38], "Si85": [-2.16, 0.59, -2.18], "Si86": [0.54, -2.06, -2.51], "Si90": [-3.5, -0.78, -0.77], "Si97": [2.83, -2.35, 0.25], "Si95": [-0.77, -3.41, -1.18], "O139": [0.62, -1.18, 3.57], "Si77": [-0.87, -0.68, -3.69], "Si88": [0.54, 3.24, -2.07], "Si103": [-2.27, 3.06, 0.81], "O108": [3.13, -1.67, 1.71], "Si81": [3.27, 0.62, -2.12], "O106": [1.7, -3.48, 0.89]}}], "charges_tried_and_not_held_with_the_passivant": {"r²SCAN": {"+2": "a hole lay in the stack's own filled states, wholly or in part", "+1": "a hole lay in the stack's own filled states, wholly or in part", "−1": "an electron lay in the stack's own empty states, wholly or in part", "−2": "an electron lay in the stack's own empty states, wholly or in part", "−3": "an electron lay in the stack's own empty states, wholly or in part", "−4": "an electron lay in the stack's own empty states, wholly or in part"}}, "run_times": ["r²SCAN relaxation in our DFT code, 21 runs (236 to 237 atoms): 110 to 1,000 s each on 16 vCPUs (AMD EPYC, AMD EPYC 9755, Intel Xeon, Intel Xeon 6975P-C).", "search of the defect's forms with the learned potential PET-MAD, 2 runs (236 atoms): 177 to 228 s each on 16 vCPUs (AMD EPYC).", "r²SCAN single point with a search for lower states in our DFT code, 5 runs (236 to 237 atoms): 206 to 615 s each on 16 vCPUs (AMD EPYC, Intel Xeon Platinum 8488C).", "r²SCAN rough single points on the proposed forms in our DFT code, 3 runs (236 atoms): 78 to 371 s each on 16 vCPUs (AMD EPYC, Intel Xeon, Intel Xeon 6975P-C).", "HSE06 relaxation in our DFT code, 2 runs (236 to 237 atoms): 603 to 712 s each on 16 vCPUs (AMD EPYC).", "HSE06 single point with a search for lower states in our DFT code, 5 runs (236 to 237 atoms): 973 to 2,321 s each on 32 vCPUs (AMD EPYC, Intel Xeon).", "HSE06 relaxation in our DFT code, 3 runs (236 atoms): 26 to 41 s each on one H200.", "HISS single point with a search for lower states in our DFT code, 2 runs (236 atoms): 80 to 81 s each on one H100.", "HISS single point with a search for lower states in our DFT code, 2 runs (236 to 237 atoms): 1,365 to 2,566 s each on 32 vCPUs (AMD EPYC, AMD EPYC 9755).", "HISS single point with a search for lower states in our DFT code (236 atoms): 82 s on one H200.", "TASK single point with a search for lower states in our DFT code, 4 runs (236 to 237 atoms): 240 to 639 s each on 16 vCPUs (AMD EPYC)."]}